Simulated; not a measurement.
{"series": "Ir(CH2CHCH2)*, on the clean faces of conductors", "what_changes": "the face", "about": "These values are gathered from the members' own records, and the series may have further members that aren't given here. A pair of members is compared in the methods that have both. The methods disagree on it if two put it in opposite orders, each by more than any stated margin, and it's otherwise too close to tell if one is within that margin. Signs are counted likewise. A percentage is null where the mean size is within the margin. Agreement between methods doesn't show that they're right.", "quantities": [{"quantity": "the energy of Ir(solid) + 3 CH4(g) → Ir(CH2CHCH2)* + 3.5 H2(g), in eV", "methods_and_checks": ["Plane-wave PAW DFT. rev-vdW-DF2 made the structures and vibrations, from starts that learned potentials proposed, and r²SCAN+rVV10, optB88-vdW and RPBE are single points on those structures. optB88-vdW is close kin to rev-vdW-DF2, so their agreement shows little, and RPBE has no dispersion, so it binds large fragments too weakly. A star marks what is adsorbed. Each fragment is alone in its cell on a clean face, where a film that grows is crowded and rough. Energies are electronic, with no zero-point energy unless they say so. Against 9 binding energies of H, O and small molecules on Ru, Rh and Ir, derived from measurements, the mean absolute error was 0.33 eV (29% of the mean size) in rev-vdW-DF2, 0.49 (43%) in r²SCAN+rVV10, 0.33 (29%) in optB88-vdW and 0.29 (25%) in RPBE. In rev-vdW-DF2, all of them were too strong. RPBE's error is mostly that of NH₃ and two alkanes, which it binds too weakly or not at all. In rev-vdW-DF2, 7 differences between them of over 0.2 eV (0.61 on average) were 25% off, and 100% had the right sign. So rev-vdW-DF2 missed our pass mark (0.2 eV and 25%, with differences under 50% off and 85% right in sign). Trends between faces are barely tested. No measured case had a halogen, a precursor or a large ligand, or was on Mo or a compound. In all 26 whole reactions that were checked against tabulated enthalpies (of metal halides, carbonyls and RuO₄), all four methods put the way from the gaseous precursor to the film too far uphill, by a mean 1.6 to 1.9 eV a molecule (47% to 57% of the mean size). Their spread doesn't show this error, and how it's shared among the steps is unknown."], "members": [{"member": "Ir(100)", "rev-vdW-DF2": 2.1, "r²SCAN+rVV10": 2.22, "optB88-vdW": 2.05, "RPBE": 3.14}, {"member": "Ir(111)", "rev-vdW-DF2": 2.88, "r²SCAN+rVV10": 3.06, "optB88-vdW": 2.8, "RPBE": 3.53}, {"member": "Ir(211)", "rev-vdW-DF2": 1.52, "r²SCAN+rVV10": 1.59, "optB88-vdW": 1.53, "RPBE": 2.46}, {"member": "IrAl(110)", "rev-vdW-DF2": 3.07, "r²SCAN+rVV10": 3.29, "optB88-vdW": 2.96, "RPBE": 3.71}, {"member": "IrSi(011)", "rev-vdW-DF2": 2.35, "r²SCAN+rVV10": 2.5, "optB88-vdW": 2.36, "RPBE": 3.1}], "agreement": {"margin": 0.05, "all methods but RPBE": {"on_each_member's_sign": {"agree": 5, "disagree": 0}, "on_each_pair's_order": {"agree": 10, "disagree": 0}}, "all methods": {"on_each_member's_sign": {"agree": 5, "disagree": 0}, "on_each_pair's_order": {"agree": 9, "disagree": 0, "too_close_to_tell": 1}}, "r²SCAN+rVV10 against rev-vdW-DF2": {"on_each_member's_sign": {"agree": 5, "disagree": 0}, "on_each_pair's_order": {"agree": 10, "disagree": 0}, "mean_difference": 0.148, "mean_absolute_difference_as_percent_of_the_mean_size": 6.2, "mean_absolute_difference_in_changes_between_members_as_percent_of_their_mean_size": 9.3}, "optB88-vdW against rev-vdW-DF2": {"on_each_member's_sign": {"agree": 5, "disagree": 0}, "on_each_pair's_order": {"agree": 10, "disagree": 0}, "mean_difference": -0.044, "mean_absolute_difference_as_percent_of_the_mean_size": 2.2, "mean_absolute_difference_in_changes_between_members_as_percent_of_their_mean_size": 8.5}, "RPBE against rev-vdW-DF2": {"on_each_member's_sign": {"agree": 5, "disagree": 0}, "on_each_pair's_order": {"agree": 9, "disagree": 0, "too_close_to_tell": 1}, "mean_difference": 0.804, "mean_absolute_difference_as_percent_of_the_mean_size": 33.7, "mean_absolute_difference_in_changes_between_members_as_percent_of_their_mean_size": 28.1}}}]}